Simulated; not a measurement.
{"formula": "C7H12Cl6N6O6", "space_group": "C2", "property": "orbital make-up of the electronic states", "method": {"name": "r²SCAN+rVV10, with Löwdin's projections of the states", "program": "our DFT code", "known_error": "In our tests on 61 crystals, our DFT code and VASP agreed within 0.05 eV on a centre and 1 point on a share nine times in ten, but another choice of orbitals often changes a share by 10 to 60% of itself, and typically moves a centre by 0.1 eV, or by 0.3 for an early metal's d and 0.7 for a metal's p."}, "notes": ["Our DFT code projects the states on free atoms' orbitals, made orthogonal by Löwdin's method, and our own script averages over energy, so counts and shares are approximate.", "A shell's centre is the mean energy of the middle 80% of its filled states, over all its element's atoms, and its marks are the means around their 10% and 90% points. Its count includes its share of the bonds, so a formally empty shell has one too.", "Energies are from the valence-band top, and states are counted down to −12 eV. A shell may have gaps between its marks, so its centre is a mean and needn't be a level. Weight in a distant band can pull a mark far out, and the centre too.", "The shares of the highest filled and the lowest empty state are means over any states that are degenerate with them. Those within 0.3 eV can differ, since a flatter band nearby can outweigh that state.", "The rest of the states lies in shells that aren't named, such as most elements' outer s, or in no orbital, as between the atoms.", "The remaining notes are on the crystal's structure and ground state.", "In a crystal of molecules, the gap in r²SCAN+rVV10 was typically 35 to 45% narrower than by G₀W₀ in our tests."], "caution": "Some of these results are doubtful; see the notes after them.", "values": {"filled_shells": {"C 2p": {"electrons_per_atom": 1.9, "centre_eV": -6.31, "lower_mark_eV": -10.5, "upper_mark_eV": -3.4}, "H 1s": {"electrons_per_atom": 0.5, "centre_eV": -7.39, "lower_mark_eV": -10.5, "upper_mark_eV": -5.0}, "O 2p": {"electrons_per_atom": 4.8, "centre_eV": -3.0, "lower_mark_eV": -7.2, "upper_mark_eV": -0.5}, "N 2p": {"electrons_per_atom": 4.0, "centre_eV": -5.15, "lower_mark_eV": -10.5, "upper_mark_eV": -0.6}, "Cl 3p": {"electrons_per_atom": 5.0, "centre_eV": -2.56, "lower_mark_eV": -6.3, "upper_mark_eV": -0.9}}, "shares_within_0.3_eV_of_the_valence_band_top_percent": {"N 2p": 87, "O 2p": 5, "Cl 3p": 4, "C 2p": 2, "the rest": 2}, "shares_within_0.3_eV_of_the_conduction_band_bottom_percent": {"Cl 3p": 33, "C 2p": 25, "O 2p": 6, "N 2p": 4, "H 1s": 1, "the rest": 31}, "shares_of_the_highest_filled_state_percent": {"N 2p": 90, "Cl 3p": 4, "O 2p": 3, "C 2p": 1, "the rest": 2}, "shares_of_the_lowest_empty_state_percent": {"Cl 3p": 34, "C 2p": 23, "N 2p": 6, "O 2p": 4, "H 1s": 1, "the rest": 33}}, "structure": {"cell": {"a": 17.135, "b": 8.488, "c": 5.929, "beta": 98.25}, "sites": [["C", "2a", 0, 0, 0], ["C", "4c", 0.0376, 0.7566, 0.1745], ["C", "4c", 0.114, 0.2434, 0.5136], ["C", "4c", 0.1659, 0.327, 0.7195], ["H", "4c", 0.0299, 0.2167, 0.1346], ["H", "4c", 0.0669, 0.9838, 0.3145], ["H", "4c", 0.0749, 0.5607, 0.3477], ["H", "4c", 0.101, 0.7373, 0.4957], ["H", "4c", 0.1376, 0.9428, 0.7202], ["H", "4c", 0.1806, 0.8009, 0.8484], ["O", "4c", 0.0816, 0.3322, 0.363], ["O", "4c", 0.1103, 0.0962, 0.5217], ["O", "4c", 0.1305, 0.8342, 0.7671], ["N", "2a", 0, 0.154, 0], ["N", "2a", 0, 0.6765, 0], ["N", "4c", 0.0379, 0.9184, 0.1776], ["N", "4c", 0.0759, 0.681, 0.3498], ["Cl", "4c", 0.1061, 0.4622, 0.843], ["Cl", "4c", 0.207, 0.1889, 0.9322], ["Cl", "4c", 0.2442, 0.4286, 0.6124]], "relaxed_in": "r²SCAN+rVV10", "starting_structure": "a measured one from the Crystallography Open Database"}, "ground_state": {"method": "r²SCAN+rVV10", "program": "our DFT code", "energy_above_hull_meV_per_atom": 134, "magnetic_order": "none"}, "notes_on_the_results": {"notes": ["What a shell has below the lowest energy that is counted, as in the 2s bands of N, O and F, is left out, so its count can be short. That limit may run through a band here, so the marks and centres of C 2p, H 1s and N 2p may depend on it.", "The remaining notes are on the crystal's structure and ground state.", "Its volume ends 6% smaller than in the measured structure from which it began. The calculation leaves out thermal and zero-point expansion."]}, "run_times": {"this_property": ["Our DFT code, r²SCAN+rVV10 single point with density of states (37 atoms, 80 k-points, 640-point k-mesh for the density of states): 2.4 min on 16 vCPUs (AMD EPYC)."]}}